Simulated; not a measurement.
{"formula": "RbSe2Br6", "space_group": "C2/c", "property": "orbital make-up of the electronic states", "method": {"name": "r²SCAN+rVV10, with Löwdin's projections of the states", "program": "our DFT code", "known_error": "In our tests on 61 crystals, our DFT code and VASP agreed within 0.05 eV on a centre and 1 point on a share nine times in ten, but another choice of orbitals often changes a share by 10 to 60% of itself, and typically moves a centre by 0.1 eV, or by 0.3 for an early metal's d and 0.7 for a metal's p."}, "notes": ["Our DFT code projects the states on free atoms' orbitals, made orthogonal by Löwdin's method, and our own script averages over energy, so counts and shares are approximate.", "A shell's centre is the mean energy of the middle 80% of its filled states, over all its element's atoms, and its marks are the means around their 10% and 90% points. Its count includes its share of the bonds, so a formally empty shell has one too.", "Energies are from the valence-band top, and states are counted down to −17 eV. A shell may have gaps between its marks, so its centre is a mean and needn't be a level. Weight in a distant band can pull a mark far out, and the centre too.", "The shares of the highest filled and the lowest empty state are means over any states that are degenerate with them. Those within 0.3 eV can differ, since a flatter band nearby can outweigh that state.", "The rest of the states lies in shells that aren't named, such as most elements' outer s, or in no orbital, as between the atoms. Most metals' empty p shells aren't projected on, so their neighbours' counts and shares take in part of that weight.", "These states are calculated without spin–orbit coupling, which would split Br 4p, Rb 4p and Se 4p.", "The remaining notes are on the crystal's structure and ground state.", "r²SCAN+rVV10 can choose the wrong magnetic order, or give one to a crystal that really has none."], "caution": "The crystal's structure or ground state is in some doubt; see the notes after the results.", "values": {"filled_shells": {"Rb 4p": {"electrons_per_atom": 6.0, "centre_eV": -10.02, "lower_mark_eV": -10.1, "upper_mark_eV": -10.0}, "Se 4p": {"electrons_per_atom": 3.6, "centre_eV": null, "lower_mark_eV": null, "upper_mark_eV": -0.2}, "Br 4p": {"electrons_per_atom": 5.3, "centre_eV": -2.06, "lower_mark_eV": -4.6, "upper_mark_eV": -0.9}}, "shares_within_0.3_eV_of_the_valence_band_top_percent": {"Se 4p": 56, "Br 4p": 43, "the rest": 1}, "shares_within_0.3_eV_of_the_conduction_band_bottom_percent": {"Se 4p": 57, "Br 4p": 41, "the rest": 1}, "shares_of_the_highest_filled_state_percent": {"Se 4p": 59, "Br 4p": 40, "the rest": 1}, "shares_of_the_lowest_empty_state_percent": {"Se 4p": 58, "Br 4p": 40, "the rest": 1}}, "structure": {"cell": {"a": 14.443, "b": 12.095, "c": 8.066, "beta": 106.2}, "sites": [["Rb", "4e", 0, 0.1952, 0.25], ["Se", "8f", 0.2492, 0.1386, 0.8186], ["Br", "8f", 0.1142, 0.0418, 0.6116], ["Br", "8f", 0.1173, 0.2552, 0.9382], ["Br", "8f", 0.1271, 0.4508, 0.2816]], "relaxed_in": "r²SCAN+rVV10", "starting_structure": "a calculated one from the Alexandria database"}, "ground_state": {"method": "r²SCAN+rVV10", "program": "our DFT code", "energy_above_hull_meV_per_atom": 117, "magnetic_order": "antiferromagnetic", "kind_of_order_is_decided_in_this_method": false}, "notes_on_the_results": {"notes": ["Part of Se 4p lies far down, among the s bands, which pull its lower mark down to −8.0 eV, and can pull its centre too, which comes out at −3.41 eV, so neither is given as a value.", "The highest energy at which Rb 4p holds most of the states is −9.94 eV, and the next band begins 4.60 eV above that.", "The remaining notes are on the crystal's structure and ground state.", "The crystal's relaxation moved far from the starting structure.", "The magnetic order is undecided, since the lowest states are too close to rank with confidence.", "The gap depends on the order: in r²SCAN+rVV10 and on the same k-points, another state, with a net moment of 1.0 μB per formula unit, has a gap that is 0.09 eV narrower.", "In r²SCAN+rVV10, a gap as narrow as this crystal's is often half the real one, or less."]}, "run_times": {"this_property": ["Our DFT code, r²SCAN+rVV10 single point with density of states (36 atoms, 36 k-points, 140-point k-mesh for the density of states, spin-polarised): 6.8 min on 16 vCPUs (Intel Xeon)."]}}